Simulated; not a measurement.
{"formula": "HfMnNi6", "space_group": "P6_3/mmc", "property": "electric field gradients and quadrupole couplings", "method": {"name": "r²SCAN", "program": "dft", "known_error": "In our tests on 74 crystals, none a known magnet or with a U, 83 quadrupole couplings lay typically 10% from the measured ones, but small ones can be far off, and in four salts with nearly degenerate d orbitals Fe's Mössbauer splittings were mostly 1.6 to 3 times too large."}, "notes": ["Spin–orbit coupling is left out, which can move the gradients at and beside Hf. In our tests it moved some heavy elements' by next to nothing, and Bi's in Bi₂Se₃ by over half.", "The gradients are those of the magnetic state, whose order, uneven filling of the orbitals or slight distortion can give a site a gradient or an asymmetry that the structure's symmetry forbids.", "The remaining notes are on the crystal's structure and ground state.", "r²SCAN can give a metal moments that are too large, or that the real one lacks, and can choose the wrong order."], "caution": "Some of these results are doubtful; see the notes after them.", "structure": {"cell": {"a": 5.148, "c": 8.32}, "sites": [["Hf", "2a", 0, 0, 0], ["Mn", "2c", "1/3", "2/3", 0.25], ["Ni", "6g", 0.5, 0, 0], ["Ni", "6h", 0.8224, 0.6448, 0.25]], "relaxed_in": "r²SCAN", "starting_structure": "a calculated one, made by putting other elements into a structure from the Materials Project or the Crystallography Open Database and relaxing it with the learned potential PET-OMat"}, "values": {"sites": null}, "ground_state": {"method": "r²SCAN", "program": "dft", "energy_above_hull_meV_per_atom": 58, "magnetic_order": "ferromagnetic"}, "notes_on_the_results": {"notes": ["The gradients are for atoms at rest. Vzz is the tensor's principal value of largest size, in 10²¹ V/m², and η its asymmetry. C_Q is the size of eQVzz/h, for ⁵⁵Mn, which has spin 5/2 and Q = +330 mb (Stone, IAEA, INDC(NDS)-0833, 2021). A site's number counts its element's sites in the structure's order. None is given as a value, since a gradient at Mn didn't settle.", "The gradient at Mn didn't settle, since its Vzz of about +0.10 changes by 0.06 on a coarser mesh of k-points.", "Vzz at other sites: Hf −4.15, Ni1 +2.95, Ni2 +2.02.", "At another element's site that isn't called unsure, a coarser mesh of k-points may change the gradient by up to a quarter, or by 0.04 × 10²¹ V/m² where it is small."]}, "run_times": {"this_property": ["r²SCAN single point with electric field gradients, 2 runs (16 atoms, spin-polarised): 75 s (600 k-points) and 83 s (1,176 k-points) on 16 vCPUs (Intel Xeon)."]}}